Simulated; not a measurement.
{"formula": "MnCl2", "space_group": "R-3m", "property": "magnetic ordering temperature, exchange couplings and magnons", "method": {"name": "r²SCAN+U+rVV10 (U = 1.7 eV on Mn) fit to collinear orders' energies, with a classical Monte Carlo", "program": "The DFT code and UppASD 6.0.2", "known_error": "On oxides and fluorides with a U it was mostly too low, and came within a quarter of the measured ordering temperature for 7 of 9 in our first test but only 1 of 11 in a second, where it gave 0.1 to 2 times the measured one, and it was far too high for a ferromagnetic iodide."}, "notes": ["The couplings are from the energies of collinear orders, with the relaxed crystal held. 16 runs were made, in cells of up to 12 atoms. The k-meshes have 36 to 100 points.", "The magnons are from linear spin-wave theory without anisotropy.", "The Curie–Weiss temperature is much rougher than an ordering temperature, and can have the wrong sign where couplings compete.", "A coupling's neighbours are the number of such pairs that an atom of its first site has, on average.", "With the same couplings, quantum spins S would have mean-field and Curie–Weiss temperatures (S + 1)/S times as large as these classical ones.", "With a U the couplings and magnons may still be too strong. Classical spins order too low, which can hide that in the temperature.", "The remaining notes are on the crystal's structure and ground state.", "In our tests on five chlorides and bromides, the gap in r²SCAN with a U was up to 1.5 eV too narrow.", "r²SCAN+U+rVV10 can choose the wrong magnetic order, or give one to a crystal that really has none."], "caution": "Some of these results are doubtful; see the notes after them.", "structure": {"cell": {"a": 3.692, "c": 17.423}, "sites": [["Mn", "3a", 0, 0, 0], ["Cl", "6c", 0, 0, 0.2536]], "relaxed_in": "r²SCAN+U+rVV10 (U = 1.7 eV on Mn)", "starting_structure": "a calculated one from the Materials Project"}, "values": {"neel_temperature_K": 7.6, "mean_field_temperature_K": 13, "curie_weiss_temperature_K": 9.3, "model_keeps_the_order": true, "magnon_bandwidth_meV": 2.3, "fastest_magnon_speed_km_per_s": 0.19, "slowest_magnon_speed_km_per_s": 0.1, "mean_spins_with_what_they_induce_μB": {"Mn": 5.0}, "chief_couplings": [{"pair": "Mn–Mn", "distance_Å": 3.69, "neighbours": 6, "spins": "parallel", "J_meV": 0.65}, {"pair": "Mn–Mn", "distance_Å": 7.2, "neighbours": 6, "spins": "opposed", "J_meV": -0.09}, {"pair": "Mn–Mn", "distance_Å": 7.38, "neighbours": 6, "spins": "parallel", "J_meV": -0.16}]}, "measured": ["Measured: Curie-Weiss temperature 3 K.", "Measured: Curie-Weiss temperature -3.3 K (by magnetisation measurements).", "Measured: Néel temperature 1.96 K (CdCl2 type, zero field; second antiferromagnetic transition at 1.81 K, heat capacity).", "Measured: Néel temperature 1.96 K (CdCl2 type, zero field, upper of two transitions)."], "ground_state": {"method": "r²SCAN+U+rVV10", "program": "dft", "energy_above_hull_meV_per_atom": 0, "magnetic_order": "antiferromagnetic"}, "notes_on_the_results": {"notes": ["They are fitted to E = −Σ J e·e over pairs of unit vectors, so a positive J favours parallel spins. There are 5 couplings, out to 7.4 Å, which take in those of longer bonds. Of the couplings, 2 are too small to tell from none, and taken as none. The fit misses the energies by 0.04 meV per spin, where those energies span 3.1 meV per spin. So large a misfit could hide weak couplings that matter, so the results are rough.", "All of one atom's couplings add up to: Mn +3.46 meV. In such a sum each counts as positive where it favours this order. In the model, parallel spins lie 0.53 meV per spin above this order, with the structure held.", "In the model this order is stable against every small turn, so no spiral, canting or other order lies lower."]}, "run_times": {"this_property": ["r²SCAN+U+rVV10 single point, 16 runs (spin-polarised): from 6 s (6 atoms, 100 k-points) to 17 s (12 atoms, 40 k-points) on 4 vCPUs (AMD EPYC), summing to 3.2 min.", "UppASD, classical Heisenberg Monte Carlo temperature scan with the model's ground state and spin waves (2 spins and 18 couplings per cell, supercells of some thousands of spins): 28 s on 16 vCPUs (AMD EPYC).", "Together these used 20 vCPU-minutes."]}}